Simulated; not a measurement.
{"formula": "Ni4GaB", "space_group": "Immm", "property": "plasma frequency and Fermi velocity", "method": {"name": "r²SCAN", "program": "The DFT code and BoltzTraP2 26.3.1", "known_error": "In our tests on 28 metals, its plasma frequencies missed the measured ones by 13% in the median and were mostly too high, most of all in the magnets Fe and FeSn, at 1.7 and 2.6 times the measured."}, "notes": ["BoltzTraP2 interpolated the bands from 766 irreducible k-points. The sums over the Fermi surface are at 300 K, without spin–orbit coupling. The plasma frequency is Drude's, unscreened. All electrons are taken to have one mean free path λ, which isn't calculated. Correlations that make electrons heavier are left out."], "structure": {"cell": {"a": 4.265, "b": 5.152, "c": 11.176}, "sites": [["Ni", "4g", 0, 0.2789, 0], ["Ni", "4i", 0, 0, 0.1795], ["Ni", "8l", 0, 0.2429, 0.3797], ["Ga", "4j", 0.5, 0, 0.3054], ["B", "4e", 0.3002, 0, 0]], "relaxed_in": "r²SCAN", "starting_structure": "a calculated one from the Alexandria database"}, "values": {"plasma_frequency_eV": 3.76, "rms_fermi_velocity_1e5_m_per_s": 3.12, "resistivity_times_mean_free_path_1e-16_ohm_m2": 11.6, "lowest_plasma_frequency_eV": 2.98, "highest_plasma_frequency_eV": 4.72, "resistivity_times_mean_free_path_along_best_axis_1e-16_ohm_m2": 7.63, "resistivity_times_mean_free_path_along_worst_axis_1e-16_ohm_m2": 18.1}, "ground_state": {"method": "r²SCAN", "program": "dft", "energy_above_hull_meV_per_atom": 60, "magnetic_order": "none"}, "notes_on_the_results": {"notes": ["The plasma frequency is 4.72 eV along a, 3.37 along b and 2.98 along c, with a root mean square of 3.76. On their own k-mesh, these sums have 0.57 states per eV and atom at the Fermi level.", "The resistivity times λ is 7.63 × 10⁻¹⁶ Ω m² along a, 13.9 along b and 18.1 along c, with a harmonic mean of 11.6."]}, "run_times": {"this_property": ["r²SCAN single point with band energies, 5 runs (12 atoms, 432 k-points): from 8 s (bands at 112 k-points) to 21 s (bands at 766 k-points) on 16 vCPUs, summing to 80 s.", "BoltzTraP2, band interpolation and Boltzmann transport, 3 runs (12 atoms, 8 bands): from 3 s (112 irreducible k-points) to 8 s (766 irreducible k-points) on 4 vCPUs (AMD EPYC), summing to 15 s.", "Together these used 22 vCPU-minutes."]}}